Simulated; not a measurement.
{"material": "amorphous InGaZnO₄", "defect": "Y in place of In", "method": "These results are calculated by density functional theory, in the hybrid HSE06 unless a key names another functional. The film is modelled by 6 periodic cells, with no surface, which were chosen from 8 for a low energy and a wide gap. First the learned potential PET-MAD-S 1.6 quenched them from the melt at about 60 K/ps, with springs to keep hot anions from pairing. r²SCAN then aged each by keeping whichever of over 100 local disturbances lowered it, and r²SCAN+rVV10 relaxed it to zero stress. Plain r²SCAN then relaxed its atoms once more. Each site is a random In atom of a cell. The film only relaxes about the defect, and isn't melted or annealed with it, so an impurity that was there during growth may be bonded otherwise. Our plane-wave PAW DFT code relaxed each charge at fixed volume and spin, first in r²SCAN (500 eV) from distorted starts and from the neighbouring charges' structures, and then in HSE06 (450 eV) from the best of those, at the k-point (¼, ¼, ¼), with Γ too for the band edges. Spin–orbit coupling and zero-point motion are left out. Charged cells have Kumagai and Oba's correction, and vertical levels that of Gake et al., both in our own code, with the film's dielectric constants from perturbation theory in r²SCAN, at Γ in one to three of its cells.", "known_error": "In our tests, mostly on vacancies, H and main-group guests in oxides and nitrides, a site's thermodynamic level in HSE06 moved by 0.05 eV in VASP at the same structures (root mean square), by 0.2 in a cell four times as large, and by 0.2 with 60% more starts, which moved a mean of six sites by 0.1. Most hardly moved, and a few by 1 eV or more. Those starts moved HSE06's vertical levels by 0.4 eV, and formation energies in both HSE06 and r²SCAN by 0.2, apart from two sites in Si₃N₄. Where we compared them, HSE06's gaps of such cells lay from about 1.5 eV under measured ones (SiO₂ and AlN) to about 1 over (Nb₂O₅), so whether a level near an edge is in a real film's gap isn't settled.", "check_against_measurements": "In HSE06, eleven vertical levels in amorphous oxides were 0.9 eV from measured absorption, photoemission and detrapping energies (root mean square), which misses our bar of 0.6, though an absorption also has the attraction that these leave out. The error in a change was 1.2 eV, against 2.1 for predicting none. HSE06's thermodynamic levels in two silicate glasses failed against redox potentials in melts: under 80% of pairs were in order, and changes were worse than predicting none. A melt compensates each charge and these cells don't, and the errors follow the defect's charge, by about 1 eV for each unit.", "definitions": "A level is the Fermi level at which two relaxed charges are equal in energy, whatever barrier lies between them. A vertical level keeps the atoms of its first charge, and has no attraction between electron and hole. Each method's edges are its own highest filled and lowest empty levels of the same cell with nothing added. They can be tail states, and they and the film's own traps can lie on the miscoordinated atoms that a fast quench leaves. U is the level at which a charge gains an electron less that at which it loses one. It is given only at sites where every carrier is on or beside the defect, and the spin on the Y changes in both steps with no bond between anions made or broken, so its mean needn't be the difference of the mean levels. A carrier counts as spread if under about half of it lies in a sphere of 15 atoms' volume. So small a cell can't hold a shallow, hydrogen-like state. A state with no unpaired electron is spin-restricted. Each method has its own state of each charge, which is the lowest that it found, except that one with a spread carrier has to be 0.7 eV lower to count, and one with a carrier trapped elsewhere 0.5 eV. Charges that weren't tried can be lower, as the film itself can trap further carriers. A bond is any contact within 0.45 Å of the covalent radii's sum that no third atom bridges at over 80°. Formation energies have the Fermi level at the method's own valence edge, and exchange atoms with hcp Y and tetragonal In. They leave out what the glass itself gained, where undoing the defect shows a gain. If the Y held all the change, its formal valence would be the charge plus 3.", "charges_tried": ["+1", "0", "−1"], "sites": 6, "levels": [{"charges": "+1/0", "above_valence_edge_in_hse06_ev": {"mean": 0.54, "standard_deviation": 0.27, "sites": 6}, "below_conduction_edge_in_hse06_ev": {"mean": 2.15, "standard_deviation": 0.31, "sites": 6}, "above_valence_edge_by_site_in_hse06_ev": [0.52, 0.41, 0.16, 0.46, 0.84, 0.86], "above_valence_edge_where_all_carriers_are_on_or_beside_the_defect_in_hse06_ev": {"mean": 0.48, "standard_deviation": 0.25, "sites": 5}, "above_valence_edge_in_r2scan_ev": {"mean": -0.14, "standard_deviation": 0.17, "sites": 6}, "notes_on_hse06": ["At 5 of the 6 sites the spin changes on the atoms beside the Y, and hardly on the Y itself.", "At 1 of the 6 sites a carrier lies mainly on the film's atoms beyond the defect's first neighbours at charge +1, in a trap that the film has anyway or that the defect made."]}, {"charges": "0/−1", "above_valence_edge_in_hse06_ev": null, "below_conduction_edge_in_hse06_ev": null, "above_valence_edge_by_site_in_hse06_ev": [null, null, null, null, null, null], "notes_on_hse06": ["At all 6 sites there is no value, as a carrier is spread over the cell at charge −1."]}], "vertical_levels": [{"from_charge": "+1", "to_charge": "0", "above_valence_edge_in_hse06_ev": {"mean": 2.2, "standard_deviation": 0.38, "sites": 5}, "below_conduction_edge_in_hse06_ev": {"mean": 0.52, "standard_deviation": 0.38, "sites": 5}, "above_valence_edge_by_site_in_hse06_ev": [2.02, 2.38, 1.65, 2.33, null, 2.65], "notes_on_hse06": ["At 1 of the 6 sites there is no value, as a carrier lay away from the defect, the orbital nearest the gap wasn't the defect's, the changed state wasn't found on it, or a calculation failed. The mean leaves such sites out."]}], "states_in_hse06": [{"charge": "+1", "sites_by_where_its_carriers_lie": {"on or beside the defect": 5, "some trapped elsewhere in the film": 1}, "sites_where_it_is_the_lowest_of_the_charges_tried_somewhere_in_the_gap": 6, "sites_by_unpaired_electrons": {"1": 6}, "sites_by_element_with_most_spin": {"O": 6}, "the_guests_spin_and_bonds_are_of": "the 5 of these sites with no carrier elsewhere", "spin_on_the_added_Y_where_the_state_has_unpaired_electrons": {"mean": -0.01, "standard_deviation": 0.0, "sites": 5}, "bonds_of_the_added_Y": {"O": {"mean_number": 6.4, "mean_length_angstrom": 2.32}}, "formation_energy_in_r2scan_ev": {"mean": -4.82, "standard_deviation": 0.15, "sites": 6}}, {"charge": "0", "sites_where_it_is_the_lowest_of_the_charges_tried_somewhere_in_the_gap": 6, "sites_by_unpaired_electrons": {"0": 6}, "bonds_of_the_added_Y": {"O": {"mean_number": 6.0, "mean_length_angstrom": 2.29}}, "formation_energy_in_r2scan_ev": {"mean": -4.96, "standard_deviation": 0.08, "sites": 6}}, {"charge": "−1", "sites_by_where_its_carriers_lie": {"some spread over the cell": 6}, "sites_where_it_is_the_lowest_of_the_charges_tried_somewhere_in_the_gap": 0}], "film": {"cells": 6, "atoms_in_a_cell": {"Ga": 15, "In": 15, "O": 60, "Zn": 15}, "atoms_of_all_its_cells_by_number_of_bonds_in_r2scan": {"Ga": {"4": 48, "5": 37, "6": 5}, "In": {"5": 43, "6": 47}, "O": {"2": 1, "3": 147, "4": 210, "5": 2}, "Zn": {"3": 1, "4": 60, "5": 28, "6": 1}}, "density_in_r2scan_rvv10_g_per_cm3": 6.09, "static_dielectric_constant_in_r2scan": 12.78, "electronic_dielectric_constant_in_r2scan": 4.14, "gap_in_hse06_ev": 2.69, "gap_in_r2scan_ev": 1.5, "cells_found_to_trap_one_hole_stably_with_nothing_added_in_hse06": "6 of 6", "level_of_that_hole_above_valence_edge_in_hse06_ev": {"mean": 0.62, "standard_deviation": 0.11, "sites": 6}, "cells_found_to_trap_one_electron_stably_with_nothing_added_in_hse06": "0 of 6"}, "run_times": ["a batch of r²SCAN relaxations in our DFT code, 78 runs (105 atoms): 16 to 1,069 s each on 16 vCPUs (AMD EPYC).", "a batch of r²SCAN single points in our DFT code, 6 runs (105 atoms): 10 to 14 s each on 16 vCPUs (AMD EPYC).", "a batch of HSE06 relaxations in our DFT code, 31 runs (105 atoms): 68 to 2,545 s each on 16 vCPUs (AMD EPYC).", "a batch of HSE06 single points in our DFT code, 11 runs (105 atoms): 35 to 130 s each on 16 vCPUs (AMD EPYC)."]}